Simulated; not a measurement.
{"formula": "PbS", "space_group": "Fm-3m", "property": "relaxed structure and ground state", "method": {"name": "vdW-DF3-opt2", "program": "VASP 6.6.1", "in_general": "The crystal is relaxed with density functional theory in VASP, a plane-wave PAW code, using vdW-DF3-opt2, a nonlocal van der Waals functional, with spin. DFT starts from a learned potential's guess (PET-MAD or PET-OMat) where that lies near the starting structure, and from the starting structure too where the guess goes far. A few collinear magnetic orders are tried wherever a moment survives, and the relaxation keeps the starting symmetry unless such an order lowers it. All this is at 0 K, for perfectly ordered crystals, without zero-point energy, spin–orbit coupling or a Hubbard U. VASP gives the energies, forces and stresses, and our own optimiser moves the atoms and the cell, with the stress corrected for the finite cutoff.", "caveats": ["Spin–orbit coupling, which is left out, may narrow or close this gap. In our tests on 186 insulators with lead, pooled over methods from PBE and r²SCAN to hybrids and G₀W₀, it took 0.3 eV off the gap in the median, and up to 1.4."]}, "values": {"volume_Å3_per_atom": 26.38, "density_g_per_cm3": 7.53, "formation_energy_eV_per_atom": -0.602, "band_gap_eV": 0.37, "least_direct_gap_eV": 0.37, "magnetic_order": "none"}, "structure": {"cell": {"a": 5.954}, "sites": [["Pb", "4a", 0, 0, 0], ["S", "4b", 0.5, 0.5, 0.5]], "relaxed_in": "vdW-DF3-opt2", "starting_structure": "a measured one from the Crystallography Open Database", "before_relaxation": {"space_group": "Fm-3m", "cell": {"a": 5.93}, "sites": [["Pb", "4a", 0, 0, 0], ["S", "4b", 0.5, 0.5, 0.5]]}}, "measured": ["Measured at 250 K: a = 5.930 Å (Noda et al., Acta Crystallographica C, 1987; COD 9013402). The relaxed volume is 1.2% larger."], "notes_on_the_results": {"notes": ["Relaxed PbS: space group Fm-3m, 2 atoms in the primitive cell, 26.38 Å³ per atom, 7.53 g/cm³", "Neighbours: Pb has 6 S at 2.98 Å [PbS₆ octahedron]. S has 6 Pb at 2.98 Å.", "Formation energy: −0.602 eV per atom, from fcc Pb (space group Fm-3m) and orthorhombic S₈ (space group Fddd).", "Magnetism: no moments survive from a start with parallel spins.", "Band gap (vdW-DF3-opt2): 0.37 eV, direct, at L. Spin–orbit coupling, which is left out, may narrow or close this gap. In our tests on 186 insulators with lead, pooled over methods from PBE and r²SCAN to hybrids and G₀W₀, it took 0.3 eV off the gap in the median, and up to 1.4."]}, "run_times": {"this_calculation": ["VASP, vdW-DF3-opt2 single point (2 atoms, 5×5×5 k-mesh, spin-polarised, light settings): 15 s on 16 vCPUs (AMD EPYC).", "The learned potential PET-OMat, finite-difference Hessian to precondition DFT's relaxation, 2 runs (2 atoms): 9 s each on 4 vCPUs (AMD EPYC).", "VASP, vdW-DF3-opt2 relaxation, 2 runs (2 atoms, 3 steps): 28 s (5×5×5 k-mesh) and 38 s (7×7×7 k-mesh) on 16 vCPUs.", "VASP, vdW-DF3-opt2 single point with band energies (2 atoms, 7×7×7 k-mesh, bands at 112 k-points): 29 s on 16 vCPUs (AMD EPYC).", "Together these used 31 vCPU-minutes."]}}